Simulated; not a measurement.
{"formula": "CaGaAl", "space_group": "Pnma", "property": "relaxed structure and formation energy", "method": {"name": "r²SCAN", "program": "dft", "known_error": "On alloys and other crystals with few anions or none in our tests, it missed measured formation enthalpies by 0.05 eV per atom and volumes by 1.5% on average. Its competing phases and elements may have used one too. Put on one zero, their energies agreed within 0.13 meV per atom in nine of ten, but about one magnetic run in fifty ended in another state."}, "notes": ["A learned potential took the relaxation's first steps, and DFT finished it. No distortion of lower symmetry was looked for, except any that an order of spins or orbitals brings, so the crystal may be unstable against one.", "The hull is built from a list of measured and predicted phases of these elements, in the same method. Most of those were relaxed by a learned potential and then loosely by DFT, which in a few left the potential's cell as it was.", "The states at the Fermi level are averaged over about 0.1 eV.", "The formation energy is relative to fcc Ca, α-Ga and fcc Al."], "structure": {"cell": {"a": 7.392, "b": 4.494, "c": 7.751}, "sites": [["Ca", "4c", 0.0056, 0.25, 0.1991], ["Ga", "4c", 0.2995, 0.25, 0.9056], ["Al", "4c", 0.1738, 0.25, 0.5829]], "relaxed_in": "r²SCAN", "before_relaxation": {"source": "a calculated one from the Alexandria database", "space_group": "Pnma", "cell": {"a": 7.372, "b": 4.531, "c": 7.85}, "sites": [["Ca", "4c", 0.0045, 0.25, 0.1999], ["Ga", "4c", 0.2993, 0.25, 0.9055], ["Al", "4c", 0.1779, 0.25, 0.5822]]}}, "values": {"formation_energy_eV_per_atom": -0.482, "energy_above_hull_meV_per_atom": 0, "cohesive_energy_eV_per_atom": 3.32, "band_gap_eV": 0.0, "states_at_fermi_level_per_eV_per_atom": 0.24, "unenhanced_sommerfeld_coefficient_mJ_per_K2_per_mol_of_atoms": 0.57, "density_g_per_cm3": 3.53, "volume_Å3_per_atom": 21.46, "magnetic_order": "none", "dimensions_of_bonding": 3, "is_polar": false, "nearest_neighbours_Å": {"Ga–Al": 2.64, "Ca–Al": 3.11}, "neighbours": {"Ca": "6 Al at 3.11 to 3.39 Å, 6 Ga at 3.11 to 3.42 Å and 4 Ca (2 at 3.78 and 2 at 3.82 Å)", "Ga": "4 Al (2 at 2.64, 1 at 2.67 and 1 at 2.77 Å) and 6 Ca at 3.11 to 3.42 Å", "Al": "4 Ga (2 at 2.64, 1 at 2.67 and 1 at 2.77 Å) and 6 Ca at 3.11 to 3.39 Å"}, "shortest_distances_of_other_pairs_Å": {"Al–Al": 3.65, "Ga–Ga": 4.0}, "lowest_mixture_of_other_formulas": [{"formula": "CaAl2", "space_group": "Fd-3m", "share_of_atoms": 0.5, "formation_energy_eV_per_atom": -0.363, "structure_is_from": "the Materials Project"}, {"formula": "CaGa2", "space_group": "P6_3/mmc", "share_of_atoms": 0.5, "formation_energy_eV_per_atom": -0.601, "structure_is_from": "the Materials Project"}], "energy_above_that_mixture_meV_per_atom": 0}, "notes_on_the_results": {"notes": ["Another structure of this formula, one from the Materials Project in space group C2/m, lies 13 meV per atom above the crystal.", "The relaxed crystal is itself among the listed phases, one from Alexandria.", "No moments survive from a start with parallel spins.", "Its electrons could fill whole bands, but these overlap the next by at least 0.95 eV."]}, "run_times": {"relaxation_and_ground_state": ["The learned potential PET-MAD, first guess at the structure, which DFT may not use (12 atoms): 12 s on 4 vCPUs (AMD EPYC).", "r²SCAN single point, 3 runs (12 atoms): from 12 s (128 k-points, light settings) to 25 s (128 k-points, spin-polarised, light settings) on 4 vCPUs (AMD EPYC), summing to 53 s.", "r²SCAN single point (12 atoms, 350 k-points): 9 s on 16 vCPUs (AMD EPYC).", "r²SCAN relaxation, 2 runs (12 atoms): 17 s (350 k-points, 5 steps) and 23 s (160 k-points, 7 steps) on 16 vCPUs (AMD EPYC).", "r²SCAN single point with band energies (12 atoms, 168 k-points, bands at 170 k-points): 10 s on 16 vCPUs (AMD EPYC).", "Together these used 20 vCPU-minutes."]}}